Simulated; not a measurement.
{"formula": "RhIrGa2", "space_group": "P4/mmm", "property": "relaxed structure and formation energy", "method": {"name": "r²SCAN", "program": "our DFT code", "known_error": "On alloys and other crystals with few anions or none in our tests, it missed measured formation enthalpies by 0.05 eV per atom and volumes by 1.5% on average. Its competing phases and elements may have used any of our builds. Put on one zero, their energies agreed within 0.13 meV per atom in nine of ten, but about one magnetic run in fifty ended in another state."}, "notes": ["A learned potential took the relaxation's first steps, and DFT finished it. No distortion of lower symmetry was looked for, except any that an order of spins or orbitals brings, so the crystal may be unstable against one.", "The values with spin–orbit coupling rest on a further run, with no atom moved. All the others leave it out. In our tests on six compounds, our DFT code and VASP differed by 0.01 eV per atom on average in the coupling's effect on the formation energy.", "The hull is built from a list of measured and predicted phases of these elements, in the same method. Most of those were relaxed by a learned potential and then loosely by DFT, which in a few left the potential's cell as it was.", "In our tests the cohesive energies of 22 transition metals missed by 0.4 eV per atom on average, and a compound carries its elements' errors in proportion.", "The states at the Fermi level are averaged over about 0.1 eV.", "The formation energy is relative to fcc Rh, fcc Ir and α-Ga."], "caution": "Some of these results are doubtful; see the notes after them.", "structure": {"cell": {"a": 3.013, "c": 6.031}, "sites": [["Rh", "1a", 0, 0, 0], ["Ir", "1b", 0, 0, 0.5], ["Ga", "2h", 0.5, 0.5, 0.2462]], "relaxed_in": "r²SCAN", "before_relaxation": {"source": "a calculated one from the Open Quantum Materials Database", "space_group": "P4/mmm", "cell": {"a": 3.047, "c": 6.089}, "sites": [["Rh", "1a", 0, 0, 0], ["Ir", "1b", 0, 0, 0.5], ["Ga", "2h", 0.5, 0.5, 0.2467]]}}, "values": {"formation_energy_eV_per_atom": -0.584, "energy_above_hull_meV_per_atom": 1, "cohesive_energy_eV_per_atom": 5.14, "band_gap_eV": 0.0, "states_at_fermi_level_per_eV_per_atom": 0.34, "unenhanced_sommerfeld_coefficient_mJ_per_K2_per_mol_of_atoms": 0.8, "density_g_per_cm3": 13.18, "volume_Å3_per_atom": 13.69, "magnetic_order": "none", "formation_energy_with_spin_orbit_eV_per_atom": -0.569, "band_gap_with_spin_orbit_eV": 0.0, "states_at_fermi_level_with_spin_orbit_per_eV_per_atom": 0.34, "dimensions_of_bonding": 3, "is_polar": false, "nearest_neighbours_Å": {"Rh–Ga": 2.6, "Ir–Ga": 2.62}, "neighbours": {"Rh": "8 Ga at 2.60 Å, 4 Rh at 3.01 Å and 2 Ir at 3.02 Å", "Ir": "8 Ga at 2.62 Å, 4 Ir at 3.01 Å and 2 Rh at 3.02 Å", "Ga": "4 Rh at 2.60 Å, 4 Ir at 2.62 Å and 6 Ga (1 at 2.97, 4 at 3.01 and 1 at 3.06 Å)"}, "lowest_mixture_of_other_formulas": [{"formula": "Rh5IrGa6", "space_group": "Immm", "share_of_atoms": 0.6, "formation_energy_eV_per_atom": -0.681, "structure_is_from": "Alexandria"}, {"formula": "IrGa", "space_group": "C2/m", "share_of_atoms": 0.4, "formation_energy_eV_per_atom": -0.441, "structure_is_by_analogy": true}], "energy_above_that_mixture_meV_per_atom": 1}, "notes_on_the_results": {"notes": ["The IrGa in the mixture lies 11 meV per atom below a measured form, which is in space group Pm-3m (COD 1523837).", "Another structure of this formula, one from the Materials Project in space group Fm-3m, lies 2 meV per atom below the crystal, which counts as a tie, and has nearly the same volume.", "No lower state came from starting with parallel spins. The first, coarse run had moments, which died in the relaxation."]}, "run_times": {"relaxation_and_ground_state": ["The learned potential PET-MAD, first guess at the structure, which DFT may not use (4 atoms): 11 s on 4 vCPUs (AMD EPYC).", "Our DFT code, r²SCAN single point, 4 runs (4 atoms): from 6 s (512 k-points, light settings) to 9 s (192 k-points, spin-polarised) on 4 vCPUs (AMD EPYC), summing to 31 s.", "Our DFT code, r²SCAN relaxation, 2 runs (4 atoms, 648 k-points, spin-polarised, 4 steps): 15 to 17 s each on 4 vCPUs (AMD EPYC).", "Our DFT code, r²SCAN relaxation (4 atoms, 3,872 k-points, 5 steps): 11 s on 16 vCPUs (AMD EPYC).", "Our DFT code, r²SCAN single point with band energies (4 atoms, 810 k-points, bands at 337 k-points): 10 s on 4 vCPUs (AMD EPYC).", "Our DFT code, r²SCAN single point with density of states (4 atoms, 2,744 k-points): 18 s on 4 vCPUs (AMD EPYC).", "Our DFT code, r²SCAN+SOC single point with density of states (4 atoms, 2,744 k-points): 15 s on 16 vCPUs (AMD EPYC).", "Together these used 14 vCPU-minutes."]}}